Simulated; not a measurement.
{"formula": "Mn2Pd5Zn", "space_group": "Pbam", "property": "magnetocrystalline anisotropy and orbital moments", "method": {"name": "r²SCAN with spin–orbit coupling, in the projected form, by second variation, summed by tetrahedra, without the spins' canting", "program": "dft", "known_error": "On 20 ferromagnetic metals in our tests, given their measured structures and orders, it had the measured easy direction for 16 and the anisotropy constant within a factor of two for 10, but another order can reverse its sign. r²SCAN has no unique form for spins that can tilt. On 60 random magnets with small cells, in the DFT code but with smearing, older PAW data and coarser k-meshes, the spin–orbit part in its multicollinear form, which we trust less, differed from the projected form's by a median of 21%, and had the other sign for 6."}, "notes": ["The anisotropy is for 0 K, and includes the dipolar energy. We haven't tested the orbital moments against measurements.", "An element's sites are numbered as they come in the structure.", "The remaining notes are on the crystal's structure and ground state.", "r²SCAN can give a metal moments that are too large, or that the real one lacks, and can choose the wrong order."], "caution": "Some of these results are doubtful; see the notes after them.", "values": {"anisotropy_constant_MJ_per_m3": 0.034, "anisotropy_energy_meV_per_magnetic_atom": 0.012, "easy_axis": "c", "hard_axis": "b", "direction_is_clear_of_the_k_point_error": false, "spin_magnetisation_T": 0.9, "orbital_moments_μB": {"spins along c": {"Mn": 0.012, "Pd1": 0.007, "Pd2": 0.006, "Pd3": 0.007}, "spins along a": {"Mn": 0.013, "Pd1": 0.004, "Pd2": 0.008, "Pd3": 0.007}}}, "structure": {"cell": {"a": 5.419, "b": 10.694, "c": 4.035}, "sites": [["Mn", "4g", 0.1942, 0.1355, 0], ["Pd", "2b", 0, 0, 0.5], ["Pd", "4g", 0.1981, 0.3883, 0], ["Pd", "4h", 0.0633, 0.743, 0.5], ["Zn", "2d", 0, 0.5, 0.5]], "relaxed_in": "r²SCAN", "starting_structure": "a calculated one from the Alexandria database"}, "ground_state": {"method": "r²SCAN", "program": "dft", "energy_above_hull_meV_per_atom": 0, "magnetic_order": "ferromagnetic"}, "notes_on_the_results": {"notes": ["Spin–orbit coupling is added to the collinear state by second variation. In r²SCAN the spin moments within atomic spheres are Mn 4.14, Pd1 0.13, Pd2 0.14, Pd3 0.13, Zn −0.04 μB.", "The easiest direction comes out as c. Spins along a cost 0.0125 meV per magnetic atom more, and along b, the hardest, 0.0210. The barrier between the first two is K = 0.0342 MJ/m³, to within about 0.0208 from the k-points and how they are summed. K is too near its error, so which direction is easier isn't settled.", "In meV per magnetic atom, the energy along a less that along c is made of +0.0284 from spin–orbit coupling in second variation with smearing, −0.0067 from removing the smearing and −0.0092 from the dipolar fields between the atoms (without a sample's shape). Half the change in each element's spin–orbit energy is Mn −0.0103, Pd +0.0395, Zn +0.0005. That splits what two elements cause together equally between them, and would add up to the first part if second order were exact.", "Orbital moments are means over a site's atoms, projected on orthogonalised (Löwdin) atomic orbitals, in second variation, and positive where parallel to the atom's spin.", "The anisotropy field 2|K|/M would be 0.096 T and the hardness 0.23, but no field, magnetic hardness or energy product is given as a value, since K's sign isn't settled.", "The dipolar part is summed over the spin density of the run without spin–orbit coupling. It leaves out each atom's field on itself, taking an atom to be all the points that lie nearest to it. With touching spheres as the atoms, it would be −0.0091 meV per magnetic atom, in place of −0.0092.", "In its projected form, r²SCAN sees the spin density only along the direction that is being tested, so a tilt of the spins away from that direction has no exchange field. Symmetry lets the spins cant when they lie along some of these directions. The projected form leaves out the energy of that canting, which can exceed the whole anisotropy, and reverse its sign.", "The finest k-mesh has 1,728 points. The directions' energies are summed on it by tetrahedra, which have no smearing but converge more slowly with the k-mesh. The density, the spin and orbital moments and the elements' shares have a Gaussian smearing of 0.1 eV. The PAW data and the cutoff, of 528 eV, are the defaults of the DFT code."]}, "run_times": {"this_property": ["r²SCAN single point (16 atoms, 216 k-points, spin-polarised): 58 s on 8 vCPUs (Intel Xeon).", "NumPy and SciPy, dipolar sum over the spin density: 10 s on 8 vCPUs (Intel Xeon).", "r²SCAN single point with force-theorem magnetic anisotropy, continued from the converged state (16 atoms, 216 k-points, 1,728-point k-mesh for the non-self-consistent bands, spin-polarised): 39 min on 8 vCPUs (Intel Xeon).", "Together these used 5.3 vCPU-hours."]}}